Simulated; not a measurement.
{"subject": "Diffusion of one Cu adatom on Cu(111) with Ge in a quarter of its top layer", "series": ["Adatoms on Cu(111) with Ge in a quarter of its top layer, in which the adatom changes", "Cu adatoms on Cu(111), with a solute in a quarter of its top layer, in which the solute changes"], "substrate": "The cell has Cu₆₀Ge₄ and one adatom, in 10.07 × 10.07 Å at 60°, and is 21.7 Å high. It was cut from the fcc crystal (a = 3.561 Å in r²SCAN+rVV10), with close-packed rows along x, and its lowest 32 atoms are held. The added element's arrangement is a chosen model, p(2×2), and wasn't compared with others, such as mixed, clustered or misfitted ones. The clean slab was relaxed in each semilocal method, also from one random shake, which found nothing lower by over 0.02 eV. No other reconstruction was tried, whatever the real face does.", "method": {"r²SCAN+rVV10": "Plane-wave PAW in the DFT code, with a cutoff of 450 eV (the middle of a smooth one), 3 × 3 k-points centred on Γ, Gaussian smearing of 0.15 eV extrapolated to zero, and a dipole correction. Sites and saddles were run without spin, unless a test of each found a lower magnetic state. Each site and saddle is converged to 0.03 eV/Å on DFT's own forces, and each saddle's DFT curvature along its path is negative or nearly zero, unless a doubt says otherwise. Forces had an SCF tolerance of 1e-6 eV an atom, which is looser than the default. Each energy had the default, and the program's search for lower electronic states.", "PBEsol": "Converged in the same way at its own lattice constant (+0.1%), with a cutoff of 420 eV. Its points began at r²SCAN+rVV10's, and it had no search of its own for other sites or paths.", "RPBE": "Converged in the same way at its own lattice constant (+3.2%), with a cutoff of 420 eV. Its points began at r²SCAN+rVV10's, and it had no search of its own for other sites or paths.", "search": "The learned potential PET-MAD-S v1.6.0, corrected to this case's 14 r²SCAN+rVV10 points, proposed the structures. From 10 unlike places it found 4 sites and traced 2 paths between sites, and 6 exchanges with one surface atom, of which DFT followed the lowest if it came within about 0.6 eV of the hops. Every energy here is DFT's, but which sites a saddle joins, and the stability of each point in other directions, rest on that corrected potential. An exchange that DFT didn't follow can still end far below the adatom's lowest site.", "left_out": "The energies have no zero-point or thermal part, and no spin–orbit coupling. The cell is neutral, and the surface has no defects but those named."}, "known_errors": ["No measurement on a strained, capped, alloyed or partly covered metal was compared. Against 87 measured barriers on flat faces, mostly of metals, r²SCAN+rVV10's median error is 26% (0.08 eV), more often too high than too low, which misses our mark of 20%. Between cases that share an adatom or a substrate and differ by over 0.1 eV, it has the right order in 169 of 186 pairs, with a mean error of 47% of the mean difference. The measurements have errors too, and those of different laboratories sometimes differ severalfold. On the 67 that all three have, the median errors are 25% in r²SCAN+rVV10, 26% in PBEsol and 19% in RPBE.", "Against 26 measured adsorption energies of metal atoms, nearly all on metals, r²SCAN+rVV10's median error is 26% (0.53 eV; always guessing the measured median gives 15%), and it binds too strongly in 21. That misses our mark of 10%.", "A harder search from other starts, begun on another potential, was made for 24 random cases of this sort. It changed none of 31 barriers by over 0.03 eV, and 2 more had a value in only one of the searches. Rearranged structures are only met by chance, and it met one over 0.1 eV below the usual search's lowest in 1 of those cases. In one its lowest site was 1.6 eV (20%) higher.", "In 15 random cases on flat metals, two more layers with a finer k-mesh and more vacuum changed barriers by a mean of 0.01 eV (2% of their mean size) and at most 0.03 eV, and adsorption energies by a mean of 0.04 eV (1% or less of their mean size) and at most 0.14 eV. In 1 case the larger cell gave no barrier. In one more the two cells' lowest sites were unlike structures, 2.8 eV apart.", "In 11 random cases on flat metals, a wider cell changed barriers by a mean of 0.01 eV (3% of their mean size) and at most 0.07 eV, and adsorption energies by a mean of 0.04 eV (1% of their mean size) and at most 0.11 eV. In one more the two cells' lowest sites were unlike structures, 1.1 eV apart."], "meanings": "An adsorption energy is from the clean slab and the free atom, and is negative where the atom binds. A barrier for hopping is the highest saddle on the lowest route that was found from the adatom's lowest site to a copy of it, less that site's energy. A structure counts as rearranged, and not as a site, if an atom of the slab has left its place, or if the adatom lies over 2 Å below where it would touch the slab from above (by covalent radii).", "energies_eV": {"barrier for hopping, in the easiest direction": {"r²SCAN+rVV10": 0.108, "PBEsol": 0.124, "RPBE": 0.103}, "adsorption energy": {"r²SCAN+rVV10": -2.871, "PBEsol": -2.866, "RPBE": -2.101}}, "agreement_between_methods": ["The barrier for hopping spans 0.021 eV among these 3 methods, or 19% of their mean size.", "The adsorption energy spans 0.770 eV among these 3 methods, or 29% of their mean size.", "They agree on the sign of each energy that more than one of them gives."], "rates_per_second": {"about": "At 25, 100, 250 and 400 °C, for crossing one copy of that saddle from the site that its barrier counts from, by transition-state theory with no tunnelling or recrossing. Every method takes r²SCAN+rVV10's prefactors, which treat the adatom alone, on a held slab, as a quantum harmonic oscillator. The prefactors haven't been checked against measurements, and an error of 0.1 eV in a barrier changes a rate 49-fold at 25 °C and 5.6-fold at 400 °C.", "hopping, in the easiest direction": {"prefactor": "1.6e12, 1.7e12, 1.7e12, 1.7e12 (from vibrations of 2.6, 2.6 and 5.7 THz at the site, and 4.0 and 5.7 THz across the saddle)", "note": "The barrier is under 3 kT from 250 °C in r²SCAN+rVV10, PBEsol and RPBE. The motion is then no longer by separate hops, and the rate is only a scale.", "r²SCAN+rVV10": "2.5e10, 5.7e10, 1.5e11, 2.6e11", "PBEsol": "1.3e10, 3.5e10, 1.1e11, 1.9e11", "RPBE": "3.0e10, 6.7e10, 1.7e11, 2.8e11", "fastest_over_slowest": "2.3, 1.9, 1.6, 1.4"}}, "routes_in_r²SCAN+rVV10": {"barrier for hopping, in the easiest direction": "Routes of this height span the whole plane. On the corrected potential one of them has 4 moves, of 1.1, 1.8, 1.8 and 1.1 Å, and advances by (2.5, -4.4) Å."}, "sites_and_saddles_in_r²SCAN+rVV10": {"lowest site": {"place": "an hcp hollow (above an atom of the second layer)", "nearest_neighbours_A": "3 Cu at 2.36", "height_over_the_clean_slab's_outermost_atom_A": 1.65, "most_displaced_atom_of_the_slab": "Cu, by 0.03 Å", "adatom's_Bader_charge_e": 0.08, "adatom's_Hirshfeld_moment_muB": 0.0, "change_in_the_work_function_eV": -0.44, "atoms_around_the_adatom_A": "Cu 0.00 0.00 0.00; Cu 0.00 -1.48 -1.84; Cu -1.28 0.74 -1.84; Cu 1.28 0.74 -1.84; Ge -2.53 -1.46 -1.64; Ge 2.53 -1.46 -1.64; Ge 0.00 2.92 -1.64; Cu 0.00 0.00 -3.94"}, "saddle of the hop": {"energy_over_the_lowest_site_eV": 0.108, "place": "a bridge", "nearest_neighbours_A": "1 Cu at 2.28, 1 Ge at 2.30, 1 Cu at 2.68", "height_over_the_clean_slab's_outermost_atom_A": 1.59, "most_displaced_atom_of_the_slab": "Cu, by 0.20 Å", "adatom's_Bader_charge_e": 0.06, "adatom's_Hirshfeld_moment_muB": 0.0, "change_in_the_work_function_eV": -0.44, "adatom's_rough_share_of_the_motion_along_the_path": 0.95, "atoms_around_the_adatom_A": "Cu 0.00 0.00 0.00; Cu -0.67 1.06 -1.91; Ge 0.74 -1.39 -1.67; Cu 1.87 0.90 -1.69; Cu -1.79 -1.22 -1.71; Cu 0.68 3.13 -1.77; Cu -3.13 0.92 -1.76; Cu 3.22 -1.27 -1.78; Cu 0.67 0.19 -3.85; Cu -0.60 -3.47 -1.78; Ge -1.86 3.14 -1.56"}, "other site 1": {"energy_over_the_lowest_site_eV": 0.016, "place": "0.4 Å from an fcc hollow (above no atom of the second layer)", "nearest_neighbours_A": "2 Cu at 2.33, 1 Ge at 2.42", "height_over_the_clean_slab's_outermost_atom_A": 1.61, "most_displaced_atom_of_the_slab": "Cu, by 0.10 Å", "adatom's_Bader_charge_e": 0.08, "adatom's_Hirshfeld_moment_muB": 0.0, "change_in_the_work_function_eV": -0.45, "atoms_around_the_adatom_A": "Cu 0.00 0.00 0.00; Cu -1.02 -0.94 -1.87; Cu 0.31 1.35 -1.87; Ge 1.60 -0.92 -1.57; Cu -2.19 1.27 -1.72; Cu 0.30 -3.09 -1.81; Cu 2.83 1.29 -1.81; Ge -3.50 -0.91 -1.61; Ge -0.96 3.49 -1.61; Cu -0.95 0.55 -3.91"}, "other site 2": {"energy_over_the_lowest_site_eV": 0.041, "place": "0.3 Å from an hcp hollow (above an atom of the second layer)", "nearest_neighbours_A": "2 Cu at 2.33, 1 Ge at 2.40", "height_over_the_clean_slab's_outermost_atom_A": 1.62, "most_displaced_atom_of_the_slab": "Cu, by 0.08 Å", "adatom's_Bader_charge_e": 0.08, "adatom's_Hirshfeld_moment_muB": 0.0, "change_in_the_work_function_eV": -0.45, "atoms_around_the_adatom_A": "Cu 0.00 0.00 0.00; Cu -0.27 -1.36 -1.88; Cu 1.04 0.92 -1.87; Ge -1.57 0.91 -1.57; Cu 2.23 -1.28 -1.75; Cu -2.79 -1.30 -1.81; Cu -0.27 3.07 -1.81; Cu -0.27 0.16 -3.89; Ge 1.00 -3.50 -1.61; Ge 3.53 0.89 -1.61"}}, "clean_surface": {"work_function_eV": {"r²SCAN+rVV10": 4.84, "PBEsol": 4.8, "RPBE": 4.52}, "top_layer's_d_band_centre_from_the_Fermi_level_eV": {"r²SCAN+rVV10": {"Cu": -2.83}}}, "free_atom": {"moment_muB": {"r²SCAN+rVV10": 1.0, "PBEsol": 1.0, "RPBE": 1.0}}, "run_times": ["r²SCAN+rVV10 relaxation of a bulk metal in the DFT code (1 atoms): 8 s on 8 vCPUs (AMD EPYC).", "r²SCAN+rVV10 relaxation of a clean slab (64 atoms): 292 s on 16 vCPUs (AMD EPYC).", "search for sites and paths on the learned potential PET-MAD-S v1.6.0 (65 atoms): 437 s on 8 vCPUs (AMD EPYC).", "r²SCAN+rVV10 single points that steer the search in the DFT code, 3 runs (65 atoms): 46 to 168 s each on 16 vCPUs (AMD EPYC).", "search for sites and paths on the learned potential PET-MAD-S v1.6.0, corrected to the DFT points so far, 4 runs (65 atoms): 205 to 321 s each on 8 vCPUs (AMD EPYC).", "r²SCAN+rVV10 points that settle a minimum, and its search for lower states, in the DFT code, 3 runs (65 atoms): 491 to 545 s each on 16 vCPUs (AMD EPYC).", "r²SCAN+rVV10 points that settle a saddle, and its search for lower states, in the DFT code, 2 runs (65 atoms): 482 to 631 s each on 16 vCPUs (AMD EPYC).", "r²SCAN+rVV10 single point of a clean slab, with the search for lower states, in the DFT code (64 atoms): 397 s on 16 vCPUs (AMD EPYC).", "r²SCAN+rVV10 states of a free atom in the DFT code (1 atoms): 31 s on 8 vCPUs (AMD EPYC).", "r²SCAN+rVV10 single points for the adatom's vibrations in the DFT code, 2 runs (65 atoms): 205 to 263 s each on 16 vCPUs (AMD EPYC).", "PBEsol relaxation of a bulk metal in the DFT code (1 atoms): 7 s on 8 vCPUs (AMD EPYC).", "PBEsol relaxation of a clean slab, 2 runs (64 atoms): 28 to 260 s each on 16 vCPUs (AMD EPYC).", "PBEsol single point of a clean slab, with the search for lower states, in the DFT code (64 atoms): 277 s on 16 vCPUs (AMD EPYC).", "PBEsol states of a free atom in the DFT code (1 atoms): 11 s on 8 vCPUs (AMD EPYC).", "PBEsol points that settle a minimum, and its search for lower states, in the DFT code, 3 runs (65 atoms): 199 to 221 s each on 16 vCPUs (AMD EPYC).", "PBEsol points that settle a saddle, and its search for lower states, in the DFT code, 2 runs (65 atoms): 262 to 289 s each on 16 vCPUs (AMD EPYC).", "RPBE relaxation of a bulk metal in the DFT code (1 atoms): 6 s on 8 vCPUs (AMD EPYC).", "RPBE relaxation of a clean slab, 2 runs (64 atoms): 23 to 241 s each on 16 vCPUs (AMD EPYC).", "RPBE single point of a clean slab, with the search for lower states, in the DFT code (64 atoms): 219 s on 16 vCPUs (AMD EPYC).", "RPBE states of a free atom in the DFT code (1 atoms): 11 s on 8 vCPUs (AMD EPYC).", "RPBE points that settle a minimum, and its search for lower states, in the DFT code, 3 runs (65 atoms): 203 to 222 s each on 16 vCPUs (AMD EPYC).", "RPBE points that settle a saddle, and its search for lower states, in the DFT code, 2 runs (65 atoms): 322 to 369 s each on 16 vCPUs (AMD EPYC)."]}